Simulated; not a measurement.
{"formula": "AgAlSiTe4", "space_group": "I-4", "property": "effective masses", "method": {"name": "r²SCAN+rVV10 without spin–orbit coupling or phonons, as the bare bands' conductivity masses, averaged over each edge's carriers at 300 K", "program": "The DFT code and BoltzTraP2 26.3.1", "known_error": "In our tests against HSE06 with spin–orbit coupling, r²SCAN's mean masses were 8% off for the electrons of 12 semiconductors and 13% off for the holes of nine, which were mostly too light."}, "notes": ["A carrier's mass is the harmonic mean over directions.", "The distance to the next band is the least at one k-point, among the states within 0.1 eV of the edge.", "Spin–orbit coupling on its heavy atoms can change the masses markedly.", "Spin–orbit coupling splits a degenerate valence top, and can make the holes' density-of-states mass lighter.", "Coordinates of k are in the reciprocal axes of the conventional cell.", "The remaining notes are on the crystal's structure and ground state.", "r²SCAN+rVV10 puts Cu's and Ag's filled d levels too high, so such a compound's gap is typically 0.6 to 1.1 eV too narrow, and can close.", "With spin–orbit coupling a gap in r²SCAN+rVV10 is usually too narrow, so it needn't be nearer the real one than the gap without."], "structure": {"cell": {"a": 6.102, "c": 11.409}, "sites": [["Ag", "2a", 0, 0, 0], ["Al", "2c", 0, 0.5, 0.25], ["Si", "2b", 0, 0, 0.5], ["Te", "8g", 0.2169, 0.2472, 0.6352]], "relaxed_in": "r²SCAN+rVV10", "starting_structure": "a calculated one, made by putting other elements into a structure from the Materials Project or the Crystallography Open Database and relaxing it with the learned potential PET-OMat"}, "values": {"electron_mass_mₑ": 0.48, "electron_masses_by_direction_mₑ": {"in the ab plane": 0.59, "along c": 0.36}, "electron_density_of_states_mass_mₑ": 0.48, "effective_density_of_conduction_states_at_300_K_per_cm3": 8.3e+18, "conduction_bottom_at": "zone-boundary point k = (0, 0, 1)", "distance_to_the_next_conduction_band_eV": 0.82, "hole_mass_mₑ": 0.66, "hole_masses_by_direction_mₑ": {"in the ab plane": 0.65, "along c": 0.69}, "hole_density_of_states_mass_mₑ": 1.7, "effective_density_of_valence_states_at_300_K_per_cm3": 5.6e+19, "valence_top_at": "Γ", "distance_to_the_next_valence_band_eV": 0.0}, "ground_state": {"method": "r²SCAN+rVV10", "program": "dft", "energy_above_hull_meV_per_atom": 0, "magnetic_order": "none"}, "notes_on_the_results": {"notes": ["Two bands meet at the valence top."]}, "run_times": {"this_property": ["r²SCAN+rVV10 single point with band energies (7 atoms, 4×4×4 k-mesh, bands at 39 k-points): 14 s on 4 vCPUs (AMD EPYC).", "r²SCAN+rVV10 single point with band energies, 5 runs (7 atoms, 4×4×4 k-mesh): from 10 s (bands at 320 k-points) to 18 s (bands at 276 k-points) on 16 vCPUs (AMD EPYC), summing to 68 s.", "BoltzTraP2, band interpolation and Boltzmann transport (7 atoms, 4 bands, 805 irreducible k-points): 25 s on 4 vCPUs (AMD EPYC).", "Together these used 21 vCPU-minutes."]}}